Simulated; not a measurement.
{"formula": "Hf4Co2In4Sn", "space_group": "P2/m", "property": "relaxed structure and formation energy", "method": {"name": "r²SCAN", "program": "dft", "known_error": "On magnetic metals in our tests, it missed measured formation enthalpies by 0.08 eV per atom and volumes by 2% on average. Its competing phases and elements may have used any of our builds. Put on one zero, their energies agreed within 0.13 meV per atom in nine of ten, but about one magnetic run in fifty ended in another state."}, "notes": ["A learned potential took the relaxation's first steps, and DFT finished it. No distortion of lower symmetry was looked for, except any that an order of spins or orbitals brings, so the crystal may be unstable against one.", "The values with spin–orbit coupling rest on a further run, with no atom moved and the spins started along c. All the others leave it out.", "The hull is built from a list of measured and predicted phases of these elements, in the same method. Most of those were relaxed by a learned potential and then loosely by DFT, which in a few left the potential's cell as it was.", "In our tests the cohesive energies of 22 transition metals missed by 0.4 eV per atom on average, and a compound carries its elements' errors in proportion.", "The states at the Fermi level are averaged over about 0.1 eV.", "A label such as Hf1 counts that element's sites, in the structure's order.", "Our list of phases has no other structure of this formula, so none was compared.", "r²SCAN puts the magnetic metals Cr, Fe and Co too low in energy beside many of their compounds, so one that has been made can seem unstable, most of all where that element is among its competing phases. In our tests, the formation energies of CoSb, Co₂P, Zr₂Co, HfCo₂, FeGe, FeSi and Cr₃Si lay about 0.1 to 0.2 eV per atom above measured ones, but those of Pt's alloys with Cr or Fe (CrPt₃, FePt, FePt₃ and Fe₃Pt) lay about as far below. r²SCAN puts grey tin, the reference for Sn, about 0.1 eV per atom too far below white tin, the metal (against the real difference in Mehl et al., arXiv:2010.07168). So a metal's formation energy can be about 0.1 eV too high for each Sn atom, as our fit to measured intermetallics also finds, with a wide scatter. That changes its energy above the hull only where elemental Sn is a competing phase.", "r²SCAN can give a metal moments that are too large, or that the real one lacks, and can choose the wrong order."], "values": {"formation_energy_eV_per_atom": -0.335, "energy_above_hull_meV_per_atom": 15, "cohesive_energy_eV_per_atom": 4.68, "band_gap_eV": 0.0, "states_at_fermi_level_per_eV_per_atom": 0.37, "unenhanced_sommerfeld_coefficient_mJ_per_K2_per_mol_of_atoms": 0.88, "density_g_per_cm3": 10.71, "volume_Å3_per_atom": 19.87, "magnetic_order": "antiferromagnetic", "kind_of_order_is_decided_in_this_method": true, "net_moment_μB_per_formula_unit": 0.0, "formation_energy_with_spin_orbit_eV_per_atom": -0.338, "band_gap_with_spin_orbit_eV": 0.0, "states_at_fermi_level_with_spin_orbit_per_eV_per_atom": 0.37, "dimensions_of_bonding": 3, "is_polar": false, "nearest_neighbours_Å": {"Hf–Co": 2.61, "Co–In": 2.77, "In–Sn": 3.0}, "neighbours": {"Hf1": "2 Co at 2.61 Å (76° apart), 6 In (2 at 3.03, 2 at 3.17 and 2 at 3.19 Å), 2 Sn at 3.05 Å and 2 Hf at 3.22 Å", "Hf2": "4 Co (2 at 2.63 and 2 at 2.65 Å), 6 In (2 at 3.14, 2 at 3.16 and 2 at 3.21 Å) and 3 Hf (2 at 3.22 and 1 at 3.26 Å)", "Co": "6 Hf (2 at 2.61, 2 at 2.63 and 2 at 2.65 Å), 1 Co at 2.62 Å and 2 In at 2.77 and 2.85 Å", "In1": "1 Co at 2.85 Å, 1 Sn at 3.06 Å, 4 In (1 at 3.12 and 3 at 3.22 Å) and 6 Hf (2 at 3.16, 2 at 3.17 and 2 at 3.21 Å)", "In2": "1 Co at 2.77 Å, 1 Sn at 3.00 Å, 6 Hf (2 at 3.03, 2 at 3.14 and 2 at 3.19 Å) and 4 In (3 at 3.22 and 1 at 3.33 Å)", "Sn": "4 In (2 at 3.00 and 2 at 3.06 Å), 4 Hf at 3.05 Å and 2 Sn at 3.22 Å"}, "lowest_mixture_of_other_formulas": [{"formula": "Hf4Co2In5", "space_group": "P2/m", "share_of_atoms": 0.622, "formation_energy_eV_per_atom": -0.341, "structure_is_by_analogy": true}, {"formula": "Co2HfSn", "space_group": "Fm-3m", "share_of_atoms": 0.137, "formation_energy_eV_per_atom": -0.39, "structure_is_from": "the Materials Project"}, {"formula": "Hf5Sn4", "space_group": "P6_3/mcm", "share_of_atoms": 0.127, "formation_energy_eV_per_atom": -0.436, "structure_is_from": "the Materials Project"}, {"formula": "Hf2In5", "space_group": "P4/mbm", "share_of_atoms": 0.113, "formation_energy_eV_per_atom": -0.251, "structure_is_from": "the Materials Project"}], "energy_above_that_mixture_meV_per_atom": 15}, "structure": {"cell": {"a": 7.439, "b": 3.221, "c": 9.156, "beta": 95.12}, "sites": [["Hf", "2m", 0.3099, 0, 0.1527], ["Hf", "2m", 0.3008, 0, 0.5607], ["Co", "2n", 0.423, 0.5, 0.3658], ["In", "2n", 0.0379, 0.5, 0.3351], ["In", "2n", 0.3465, 0.5, 0.856], ["Sn", "1b", 0, 0.5, 0]], "relaxed_in": "r²SCAN", "before_relaxation": {"source": "a calculated one, made by putting other elements into a structure from the Materials Project or the Crystallography Open Database and relaxing it with the learned potential PET-OMat", "space_group": "P2/m", "cell": {"a": 7.489, "b": 3.279, "c": 9.109, "beta": 95.54}, "sites": [["Hf", "2m", 0.3056, 0, 0.1627], ["Hf", "2m", 0.3064, 0, 0.5624], ["Co", "2n", 0.4185, 0.5, 0.366], ["In", "2n", 0.0339, 0.5, 0.3387], ["In", "2n", 0.3506, 0.5, 0.8604], ["Sn", "1b", 0, 0.5, 0]]}}, "notes_on_the_results": {"notes": ["The formation energy is relative to hcp Hf, ferromagnetic fcc Co (lower in r²SCAN than its usual form), tetragonal In and grey Sn."]}, "run_times": {"relaxation_and_ground_state": ["r²SCAN single point, 19 runs: from 14 s (11 atoms, 216 k-points, light settings) to 5.0 min (22 atoms, 108 k-points, spin-polarised, light settings) on 4 vCPUs, summing to 28 min.", "r²SCAN single point, 15 runs (spin-polarised): from 26 s (11 atoms, 216 k-points, light settings) to 81 s (22 atoms, 108 k-points, light settings) on 16 vCPUs, summing to 12 min.", "r²SCAN single point, 2 runs (22 atoms, 108 k-points, spin-polarised, light settings): 4 s each on one H100 GPU.", "r²SCAN relaxation, 7 runs (spin-polarised): from 24 s (11 atoms, 180 k-points, 5 steps) to 79 s (11 atoms, 400 k-points, 5 steps) on 16 vCPUs, summing to 6.2 min.", "r²SCAN relaxation, 2 runs (11 atoms): 55 s (400 k-points, 4 steps) and 2.1 min (180 k-points, spin-polarised, 6 steps) on 4 vCPUs (AMD EPYC).", "r²SCAN single point with band energies (11 atoms, 400 k-points, bands at 289 k-points, spin-polarised): 2.2 min on 16 vCPUs (Intel Xeon).", "r²SCAN single point with density of states (11 atoms, 108 k-points, 864-point k-mesh for the density of states, spin-polarised): 5 s on one H100 GPU.", "r²SCAN+SOC single point with density of states (11 atoms, 108 k-points, 864-point k-mesh for the density of states): 17 min on 16 vCPUs (Intel Xeon).", "Together these used 12 vCPU-hours and 13 s of an H100."]}}